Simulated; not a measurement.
{"formula": "Ti4CoNi", "space_group": "F-43m", "property": "magnetic moments under pressure", "method": {"name": "r²SCAN, from cells of slightly less and more volume with the shape and atoms relaxed, at 0 K", "program": "dft", "known_error": "In our tests of r²SCAN on three strongly magnetic metals, the net moment's fall with pressure was within 12% of the measured one in two of them, but three times too small in YFe₂, and in 29 crystals whose d ln m/d ln V was 1 or more, another meta-GGA found no magnetic order in half, and typically differed by a factor of two in the rest."}, "notes": ["The remaining notes are on the crystal's structure and ground state.", "r²SCAN puts the magnetic metals Cr, Fe and Co too low in energy beside many of their compounds, so one that has been made can seem unstable, most of all where that element is among its competing phases."], "caution": "The crystal's structure or ground state is in some doubt; see the notes after the results.", "values": {"log_moment_slope_with_log_volume": 5.01, "hydrostatic_bulk_modulus_GPa": 153}, "structure": {"cell": {"a": 11.207}, "sites": [["Ti", "16e", 0.1174, 0.1174, 0.1174], ["Ti", "24f", 0.3132, 0, 0], ["Ti", "24g", 0.5633, 0.25, 0.25], ["Co", "16e", 0.9009, 0.9009, 0.9009], ["Ni", "16e", 0.3361, 0.3361, 0.3361]], "relaxed_in": "r²SCAN", "starting_structure": "a calculated one from the Materials Project"}, "ground_state": {"method": "r²SCAN", "program": "dft", "energy_above_hull_meV_per_atom": 21, "magnetic_order": "ferrimagnetic", "kind_of_order_is_decided_in_this_method": false}, "notes_on_the_results": {"notes": ["With 2% less and more volume (steps of 0.02 in ln V), and the shape and atoms relaxed, in the same magnetic order, the pressure changes by +3.19 and −2.94 GPa, which is a bulk modulus of 153 GPa.", "The integral of the spin density's size, which is 0.16 μB per atom, changes by −10.77% when squeezed and by +9.28% when stretched, so d ln m/d ln V is 5.01. The net moment changes by −0.052 and +0.033 μB per formula unit.", "The remaining notes are on the crystal's structure and ground state.", "Another structure of this formula, one from OQMD in space group P4/mmm, lies 13 meV per atom below the crystal.", "The magnetic order is undecided, since the lowest states are too close to rank with confidence. DFT often gives a metal weak moments that the real one lacks, so this one's may not be real."]}, "run_times": {"this_property": ["r²SCAN relaxation in a fixed cell, 3 runs (24 atoms, 7×7×7 k-mesh, spin-polarised): from 1.7 min to 2.5 min (both of those: 3 steps) on 16 vCPUs (Intel Xeon), summing to 5.9 min."]}}